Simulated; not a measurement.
{"material": "amorphous SiO₂/largely crystalline HfO₂ with an oxide layer of 75% Ge and 25% Nb", "family": "dipole layers between amorphous silica and largely crystalline hafnia", "design": {"dopant": "Nb", "codopant": "Ge", "share": 75}, "added_cations_1e14_per_cm2": {"Ge": 5.44, "Nb": 1.81}, "method": "Learned potentials made this structure. NEP89 quenched the two films, and PET-MAD relaxed them, and then, with every mass set to 25 u, melted the middle of the stack at 5000 K, held it at 3200 K for 4.5 ps, cooled it to 1400 K in 9 ps and then to 100 K, and relaxed it. r²SCAN at 500 eV (PAW, Γ point, dipole correction) then relaxed it for up to 12 steps, towards 0.12 eV/Å. Atoms tagged 0 stayed where the potentials put them, and those tagged 2 moved as one body. The undoped stacks' and crystalline oxides' values were calculated beforehand in the DFT code, with the same PAW files. A threshold shift is the vacuum step of a blank, which is the same stack with a layer of HfO₂, less this stack's.", "check_against_measurements": "This method missed its check: for six elements, differences between mean shifts were 0.32 V off, where 0.25 was allowed and predicting no change gives 0.44. That supports a large change's direction, and not its size. The other quantities are unchecked. No measured shift was compared for Ge. No measured shift was compared for Nb.", "limits": "There is no silicon channel, gate metal or fixed charge, and the layer was put at the interface by hand. The potentials have no explicit long-range electrostatics. PET-MAD's energies favour large dipoles more than r²SCAN's do, so it probably exaggerates differences between layers. The slab's free faces can set its gap. The melt's height is fixed by an assumed volume for each oxide, which the added thickness mostly repeats.", "note": "This is one small glass. Its step scatters from glass to glass by 0.6 to 1.2 V, depending on the layer, so only the mean of many is a prediction. A state's shares are as the DFT code divides it among the atoms, and another division would give other shares.", "zero_of_the_shifts": "The blank only adds HfO₂ to HfO₂, which should shift nothing, yet its vacuum step lies 0.26 ± 0.05 V from that of the stack with no layer, for an unknown cause. So the zero of these shifts is unsure by about that much, and those from the blank were mostly more negative than the measured ones. This layer's mean shift is negative from the blank and positive from the stack with no layer, so the calculation doesn't show which way it moves a threshold.", "threshold_shift_of_all_cells_V": {"mean": -0.084, "standard_error": 0.078, "cells": 128, "mean_from_the_stack_with_no_layer": 0.18}, "r2SCAN": {"vacuum_step_hafnia_less_silica_eV": -1.833, "slab_gap_eV": 3.612, "highest_filled_state_shares": {"O": 0.96, "Si": 0.0, "Hf": 0.03, "Ge": 0.01, "Nb": 0.0}, "lowest_empty_state_shares": {"O": 0.45, "Si": 0.0, "Hf": 0.53, "Ge": 0.02, "Nb": 0.0}, "threshold_shift_V": 0.137, "largest_force_left_eV_per_angstrom": 0.12, "dopants": {"Ge": {"effective_coordination_number": 4.1, "oxygen_bond_angstrom": 1.757, "share_of_its_oxygens_on_Si": 0.33, "share_of_its_oxygens_on_Hf": 0.48}, "Nb": {"effective_coordination_number": 4.92, "oxygen_bond_angstrom": 1.918, "share_of_its_oxygens_on_Si": 0.7, "share_of_its_oxygens_on_Hf": 0.3}}, "Si_O_Si_bridges": 40, "oxygens_on_one_Si": 16, "O_O_bonds": 0}, "structure_from_the_learned_potentials": {"cell_angstrom": [10.5, 10.5, 29.0], "elements": "O O O O O Si Si O O O O O O O Si O O Si O O O Si Si Si Si O O Si O O O Si O Si O O O O O O O Si O O O Si O Si O O Si Si O O Si O Si O O Si Si O O O Si O Si O O Si O Si O O O O Hf Hf O Hf Hf O O O O O O O O Hf O O Hf Hf O Hf O Hf Hf O O O Hf O Hf Hf O Hf O Hf O O O O Hf O Hf Hf O Hf O Hf O Hf O O O O O O O O O O O O O O O Hf Hf Hf O O O O Ge O Ge O O Ge Nb O Ge Ge O O O O O O Nb O Ge O O O O", "tags": "0001000011000001111000010111010011111001001001101011111011010011100111102112122122111112222121222111112112221121221212221112111222121122212121121111111111111111111111111", "positions_angstrom": [[8.595, 2.858, 5.043], [7.49, 2.323, 7.353], [4.572, 2.184, 7.638], [9.924, 2.247, 12.981], [8.938, 7.068, 8.295], [7.246, 3.088, 5.944], [4.482, 1.883, 6.048], [7.182, 4.684, 6.227], [8.177, 3.834, 11.981], [4.042, 3.909, 11.995], [0.291, 10.341, 7.708], [3.583, 8.041, 5.591], [9.866, 8.601, 6.002], [5.073, 6.066, 6.155], [10.054, 2.414, 5.645], [8.207, 5.546, 14.069], [6.437, 6.906, 15.622], [4.604, 1.287, 9.009], [3.564, 4.71, 9.538], [5.875, 2.416, 5.364], [7.478, 7.368, 6.193], [3.532, 6.531, 6.195], [8.811, 2.454, 8.275], [2.637, 8.095, 15.019], [6.568, 6.095, 6.73], [8.506, 3.666, 9.324], [7.8, 9.201, 15.608], [0.202, 0.933, 13.48], [2.935, 6.519, 7.716], [2.339, 6.321, 12.016], [10.207, 0.818, 5.307], [3.209, 9.513, 6.179], [4.83, 2.366, 10.148], [9.989, 9.079, 11.616], [0.305, 10.274, 12.339], [6.359, 10.344, 11.275], [9.023, 1.152, 9.189], [2.65, 5.409, 5.382], [6.499, 6.269, 8.351], [6.113, 4.492, 10.428], [4.184, 0.282, 5.803], [2.167, 3.931, 5.923], [1.254, 5.967, 9.64], [8.343, 9.506, 7.82], [10.048, 2.59, 7.255], [7.662, 6.919, 9.294], [0.193, 7.616, 11.612], [9.527, 10.202, 8.717], [8.142, 5.983, 10.494], [0.786, 3.398, 5.219], [1.502, 7.082, 10.827], [1.78, 5.818, 13.463], [9.862, 9.402, 10.042], [2.122, 8.423, 10.131], [6.861, 5.466, 14.92], [2.064, 4.099, 7.557], [3.236, 9.322, 9.381], [3.99, 7.236, 14.681], [1.741, 9.798, 5.583], [7.725, 4.41, 10.557], [8.673, 8.107, 7.025], [3.147, 9.31, 7.781], [5.815, 4.712, 13.905], [4.611, 8.685, 9.96], [6.014, 9.491, 9.947], [3.262, 2.797, 5.518], [2.335, 5.307, 8.628], [7.137, 8.346, 9.824], [5.804, 0.179, 8.839], [4.608, 3.921, 10.483], [7.328, 0.606, 13.744], [0.245, 10.005, 6.118], [3.954, 2.704, 23.89], [5.251, 2.652, 20.298], [1.681, 1.459, 13.845], [1.512, 2.704, 23.951], [6.375, 0.895, 19.692], [2.662, 4.453, 23.525], [9.162, 7.953, 21.936], [9.619, 0.904, 19.55], [0.073, 6.202, 22.426], [9.202, 9.708, 23.887], [6.877, 4.667, 16.335], [9.439, 9.45, 17.962], [7.251, 4.579, 18.763], [9.516, 6.084, 19.888], [2.839, 3.273, 18.366], [9.202, 2.707, 23.889], [6.76, 2.705, 23.944], [2.66, 0.953, 23.524], [6.441, 0.955, 22.125], [4.266, 5.319, 17.834], [7.908, 4.454, 23.518], [3.97, 4.386, 19.759], [1.512, 9.701, 23.949], [0.075, 2.705, 22.42], [9.164, 0.961, 21.933], [10.418, 6.006, 17.743], [2.903, 10.318, 20.386], [4.948, 10.001, 20.349], [2.977, 0.707, 16.379], [8.588, 8.906, 12.379], [2.661, 7.952, 23.526], [3.003, 0.834, 18.803], [2.906, 4.282, 16.519], [5.323, 6.205, 22.416], [6.437, 4.455, 22.127], [7.908, 7.954, 23.518], [5.367, 5.927, 20.114], [8.1, 3.263, 17.056], [3.914, 0.955, 21.939], [9.452, 6.977, 16.363], [6.761, 6.206, 23.942], [3.954, 9.707, 23.896], [9.375, 8.268, 19.69], [3.912, 7.959, 21.939], [2.808, 7.068, 18.365], [7.911, 0.955, 23.516], [1.19, 0.954, 22.135], [0.076, 9.702, 22.42], [7.745, 7.542, 18.335], [8.839, 4.162, 19.888], [2.531, 5.726, 19.814], [5.324, 2.705, 22.417], [2.581, 8.405, 16.6], [5.664, 0.478, 17.986], [0.614, 7.548, 18.753], [1.188, 4.456, 22.139], [1.514, 6.202, 23.957], [3.957, 6.205, 23.893], [10.255, 2.701, 20.366], [6.762, 9.706, 23.944], [2.87, 8.842, 19.205], [0.21, 9.772, 20.349], [9.159, 4.461, 21.934], [3.91, 4.459, 21.936], [9.202, 6.204, 23.898], [8.023, 2.185, 19.088], [1.189, 7.949, 22.137], [4.178, 9.771, 17.532], [5.323, 9.706, 22.421], [6.096, 6.228, 18.249], [6.033, 8.46, 13.254], [6.439, 7.956, 22.127], [7.983, 10.096, 19.953], [2.692, 9.48, 14.149], [8.261, 0.37, 15.208], [1.494, 7.095, 14.425], [7.092, 9.723, 12.706], [4.453, 3.377, 15.718], [2.777, 4.742, 14.282], [8.559, 8.37, 16.919], [4.336, 3.534, 13.848], [0.428, 1.238, 18.131], [5.464, 8.173, 14.859], [3.022, 0.644, 14.591], [5.035, 9.603, 15.711], [9.718, 4.112, 18.006], [7.81, 1.406, 16.48], [9.962, 0.326, 14.809], [4.29, 1.6, 13.801], [0.404, 4.978, 13.263], [9.319, 4.009, 13.524], [1.555, 2.908, 16.249], [1.967, 1.811, 17.585], [1.726, 5.857, 17.001], [9.092, 3.434, 15.287], [3.297, 0.449, 9.584], [4.825, 7.837, 17.957]]}, "structure_after_r2SCAN": {"cell_angstrom": [10.5, 10.5, 29.0], "elements": "O O O O O Si Si O O O O O O O Si O O Si O O O Si Si Si Si O O Si O O O Si O Si O O O O O O O Si O O O Si O Si O O Si Si O O Si O Si O O Si Si O O O Si O Si O O Si O Si O O O O Hf Hf O Hf Hf O O O O O O O O Hf O O Hf Hf O Hf O Hf Hf O O O Hf O Hf Hf O Hf O Hf O O O O Hf O Hf Hf O Hf O Hf O Hf O O O O O O O O O O O O O O O Hf Hf Hf O O O O Ge O Ge O O Ge Nb O Ge Ge O O O O O O Nb O Ge O O O O", "tags": "0001000011000001111000010111010011111001001001101011111011010011100111102112122122111112222121222111112112221121221212221112111222121122212121121111111111111111111111111", "positions_angstrom": [[8.595, 2.858, 5.043], [7.49, 2.323, 7.353], [4.572, 2.184, 7.638], [9.979, 2.198, 13.009], [8.938, 7.068, 8.295], [7.246, 3.088, 5.944], [4.482, 1.883, 6.048], [7.182, 4.684, 6.227], [8.255, 3.837, 11.985], [4.1, 3.918, 12.018], [0.291, 10.341, 7.708], [3.583, 8.041, 5.591], [9.866, 8.601, 6.002], [5.073, 6.066, 6.155], [10.054, 2.414, 5.645], [8.316, 5.505, 14.108], [6.522, 6.838, 15.637], [4.612, 1.292, 9.013], [3.578, 4.723, 9.547], [5.875, 2.416, 5.364], [7.478, 7.368, 6.193], [3.532, 6.531, 6.195], [8.811, 2.454, 8.275], [2.725, 8.039, 15.062], [6.568, 6.095, 6.73], [8.528, 3.672, 9.323], [7.921, 9.124, 15.69], [0.261, 0.881, 13.504], [2.935, 6.519, 7.716], [2.394, 6.317, 12.036], [10.207, 0.818, 5.307], [3.209, 9.513, 6.179], [4.82, 2.376, 10.149], [10.037, 9.074, 11.61], [0.376, 10.251, 12.336], [6.362, 10.326, 11.311], [9.016, 1.149, 9.187], [2.65, 5.409, 5.382], [6.499, 6.269, 8.351], [6.149, 4.467, 10.445], [4.184, 0.282, 5.803], [2.167, 3.931, 5.923], [1.268, 5.954, 9.662], [8.343, 9.506, 7.82], [10.048, 2.59, 7.255], [7.662, 6.918, 9.297], [0.233, 7.609, 11.621], [9.527, 10.202, 8.717], [8.151, 5.988, 10.498], [0.786, 3.398, 5.219], [1.542, 7.069, 10.846], [1.865, 5.782, 13.485], [9.891, 9.402, 10.038], [2.16, 8.405, 10.143], [6.966, 5.404, 14.949], [2.064, 4.099, 7.557], [3.254, 9.315, 9.38], [4.072, 7.186, 14.694], [1.741, 9.798, 5.583], [7.761, 4.41, 10.568], [8.673, 8.107, 7.025], [3.147, 9.31, 7.781], [5.925, 4.655, 13.928], [4.636, 8.684, 9.948], [6.032, 9.497, 9.96], [3.262, 2.797, 5.518], [2.335, 5.307, 8.628], [7.154, 8.35, 9.834], [5.827, 0.197, 8.866], [4.63, 3.932, 10.488], [7.355, 0.531, 13.806], [0.245, 10.005, 6.118], [4.092, 2.588, 23.964], [5.398, 2.543, 20.374], [1.728, 1.403, 13.912], [1.65, 2.587, 24.025], [6.522, 0.781, 19.758], [2.799, 4.337, 23.599], [9.299, 7.836, 22.01], [9.761, 0.785, 19.586], [0.211, 6.086, 22.5], [9.34, 9.592, 23.96], [7.002, 4.62, 16.379], [9.577, 9.388, 18.05], [7.393, 4.475, 18.815], [9.645, 5.973, 19.952], [3.009, 3.181, 18.412], [9.339, 2.591, 23.963], [6.898, 2.589, 24.017], [2.798, 0.837, 23.598], [6.579, 0.839, 22.199], [4.408, 5.222, 17.883], [8.045, 4.338, 23.592], [4.121, 4.294, 19.82], [1.65, 9.585, 24.023], [0.213, 2.588, 22.494], [9.302, 0.845, 22.007], [10.55, 5.916, 17.816], [3.057, 10.232, 20.439], [5.097, 9.896, 20.432], [3.111, 0.638, 16.422], [8.638, 8.909, 12.374], [2.798, 7.836, 23.6], [3.187, 0.745, 18.862], [3.033, 4.212, 16.564], [5.461, 6.089, 22.49], [6.575, 4.339, 22.2], [8.046, 7.838, 23.592], [5.523, 5.816, 20.167], [8.234, 3.205, 17.08], [4.051, 0.839, 22.013], [9.572, 6.896, 16.456], [6.899, 6.089, 24.016], [4.092, 9.591, 23.97], [9.505, 8.168, 19.773], [4.05, 7.843, 22.013], [2.949, 6.983, 18.419], [8.048, 0.839, 23.59], [1.327, 0.838, 22.209], [0.214, 9.586, 22.494], [7.868, 7.468, 18.39], [8.982, 4.041, 19.942], [2.687, 5.638, 19.87], [5.461, 2.588, 22.491], [2.704, 8.318, 16.653], [5.833, 0.348, 18.05], [0.734, 7.455, 18.827], [1.325, 4.339, 22.213], [1.652, 6.086, 24.031], [4.094, 6.089, 23.967], [10.392, 2.579, 20.435], [6.9, 9.59, 24.018], [3.019, 8.756, 19.265], [0.344, 9.664, 20.427], [9.296, 4.345, 22.008], [4.048, 4.343, 22.01], [9.34, 6.088, 23.972], [8.167, 2.073, 19.14], [1.327, 7.833, 22.211], [4.325, 9.678, 17.569], [5.46, 9.59, 22.494], [6.237, 6.127, 18.286], [6.117, 8.394, 13.269], [6.577, 7.84, 22.201], [8.124, 9.985, 20.034], [2.774, 9.433, 14.211], [8.327, 0.292, 15.244], [1.575, 7.044, 14.467], [7.132, 9.687, 12.714], [4.562, 3.334, 15.721], [2.866, 4.706, 14.301], [8.704, 8.313, 16.995], [4.423, 3.498, 13.853], [0.617, 1.128, 18.213], [5.555, 8.1, 14.872], [3.089, 0.602, 14.629], [5.164, 9.52, 15.756], [9.852, 4.016, 18.06], [7.907, 1.359, 16.503], [10.017, 0.249, 14.816], [4.338, 1.558, 13.816], [0.498, 4.933, 13.267], [9.409, 3.973, 13.529], [1.684, 2.841, 16.329], [2.135, 1.725, 17.641], [1.85, 5.776, 17.067], [9.204, 3.406, 15.307], [3.315, 0.44, 9.589], [4.955, 7.737, 18.012]]}, "run_times": ["melt and quench of 2 cells with the learned potential PET-MAD, 64 runs (169 atoms): 3,325 to 6,371 s each on 4 vCPUs (AMD EPYC, Intel Xeon).", "r²SCAN relaxation, 128 runs (169 atoms): 109 to 1,990 s each on 16 vCPUs (AMD EPYC, Intel Xeon).", "HSE06 single point, 4 runs (169 atoms): 419 to 728 s each on 16 vCPUs (AMD EPYC, Intel Xeon)."]}